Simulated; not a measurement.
{"series": "A surface atom desorbs with its end groups (the surface: bare amorphous InGaZnO₄; the earlier steps: 2 × HX on one Zn; what leaves with it: X₂; the atom: Zn)", "what_changes": "the halogen X", "about": "These values are gathered from the members' own records, and the series may have further members that aren't given here. A pair of members is compared in the methods that have both. The methods disagree on it if two put it in opposite orders, each by more than any stated margin, and it's otherwise too close to tell if one is within that margin. Signs are counted likewise. A percentage is null where the mean size is within the margin. Agreement between methods doesn't show that they're right.", "quantities": [{"quantity": "the largest rise on the whole way from the reactants to the products, any desorption included, in eV", "methods_and_checks": ["Plane-wave PAW DFT on slabs in the DFT code, with no zero-point terms. A learned potential proposed the structures, r²SCAN+rVV10 converged them, and any other method is a single point on those. This sort of step hasn't been checked against measurements. Where 17 saddles from the same search were set against experiments, mostly for small molecules on silicon and metals, r²SCAN+rVV10's energy from the gas was off by 0.38 eV on average (70% of their mean size), and too low in 16. RPBE has no dispersion term, so can put a state that dispersion binds, as it does a large adsorbed molecule, far too high. The methods' agreement is therefore also counted without it."], "members": [{"member": "F", "note": "Its own record lists a doubt. It's at Zn62, which its earlier steps chose, so other members may be at other sites of the glass.", "r²SCAN+rVV10": 3.05, "HSE06-D3(BJ)": 2.82, "rev-vdW-DF2": 2.36, "RPBE": 1.42, "ωB97M-V": 2.99}, {"member": "Cl", "note": "Its own record lists a doubt. It's at Zn62, which its earlier steps chose, so other members may be at other sites of the glass.", "r²SCAN+rVV10": 2.28, "HSE06-D3(BJ)": 2.18, "rev-vdW-DF2": 1.68, "RPBE": 0.45, "ωB97M-V": 2.23}], "agreement": {"margin": 0.03, "all methods but RPBE": {"on_each_member's_sign": {"agree": 2, "disagree": 0}, "on_each_pair's_order": {"agree": 1, "disagree": 0}}, "all methods": {"on_each_member's_sign": {"agree": 2, "disagree": 0}, "on_each_pair's_order": {"agree": 1, "disagree": 0}}, "HSE06-D3(BJ) against r²SCAN+rVV10": {"on_each_member's_sign": {"agree": 2, "disagree": 0}, "on_each_pair's_order": {"agree": 1, "disagree": 0}, "mean_difference": -0.165, "mean_absolute_difference_as_percent_of_the_mean_size": 6.2, "mean_absolute_difference_in_changes_between_members_as_percent_of_their_mean_size": 16.9}, "rev-vdW-DF2 against r²SCAN+rVV10": {"on_each_member's_sign": {"agree": 2, "disagree": 0}, "on_each_pair's_order": {"agree": 1, "disagree": 0}, "mean_difference": -0.645, "mean_absolute_difference_as_percent_of_the_mean_size": 24.2, "mean_absolute_difference_in_changes_between_members_as_percent_of_their_mean_size": 11.7}, "ωB97M-V against r²SCAN+rVV10": {"on_each_member's_sign": {"agree": 2, "disagree": 0}, "on_each_pair's_order": {"agree": 1, "disagree": 0}, "mean_difference": -0.055, "mean_absolute_difference_as_percent_of_the_mean_size": 2.1, "mean_absolute_difference_in_changes_between_members_as_percent_of_their_mean_size": 1.3}, "RPBE against r²SCAN+rVV10": {"on_each_member's_sign": {"agree": 2, "disagree": 0}, "on_each_pair's_order": {"agree": 1, "disagree": 0}, "mean_difference": -1.73, "mean_absolute_difference_as_percent_of_the_mean_size": 64.9, "mean_absolute_difference_in_changes_between_members_as_percent_of_their_mean_size": 26.0}}}, {"quantity": "the reaction energy, in eV", "methods_and_checks": ["Plane-wave PAW DFT on slabs in the DFT code, with no zero-point terms. A learned potential proposed the structures, r²SCAN+rVV10 converged them, and any other method is a single point on those. This sort of step hasn't been checked against measurements. Where 17 saddles from the same search were set against experiments, mostly for small molecules on silicon and metals, r²SCAN+rVV10's energy from the gas was off by 0.38 eV on average (70% of their mean size), and too low in 16. RPBE has no dispersion term, so can put a state that dispersion binds, as it does a large adsorbed molecule, far too high. The methods' agreement is therefore also counted without it."], "members": [{"member": "F", "note": "Its own record lists a doubt. It's at Zn62, which its earlier steps chose, so other members may be at other sites of the glass.", "r²SCAN+rVV10": 3.05, "HSE06-D3(BJ)": 2.82, "rev-vdW-DF2": 2.36, "RPBE": 1.42, "ωB97M-V": 2.99}, {"member": "Cl", "note": "Its own record lists a doubt. It's at Zn62, which its earlier steps chose, so other members may be at other sites of the glass. This value counts from a form of the surface 0.33 eV below the prepared one in r²SCAN+rVV10. ", "r²SCAN+rVV10": 2.28, "HSE06-D3(BJ)": 2.18, "rev-vdW-DF2": 1.67, "RPBE": 0.44, "ωB97M-V": 2.23}], "agreement": {"margin": 0.03, "all methods but RPBE": {"on_each_member's_sign": {"agree": 2, "disagree": 0}, "on_each_pair's_order": {"agree": 1, "disagree": 0}}, "all methods": {"on_each_member's_sign": {"agree": 2, "disagree": 0}, "on_each_pair's_order": {"agree": 1, "disagree": 0}}, "HSE06-D3(BJ) against r²SCAN+rVV10": {"on_each_member's_sign": {"agree": 2, "disagree": 0}, "on_each_pair's_order": {"agree": 1, "disagree": 0}, "mean_difference": -0.165, "mean_absolute_difference_as_percent_of_the_mean_size": 6.2, "mean_absolute_difference_in_changes_between_members_as_percent_of_their_mean_size": 16.9}, "rev-vdW-DF2 against r²SCAN+rVV10": {"on_each_member's_sign": {"agree": 2, "disagree": 0}, "on_each_pair's_order": {"agree": 1, "disagree": 0}, "mean_difference": -0.65, "mean_absolute_difference_as_percent_of_the_mean_size": 24.4, "mean_absolute_difference_in_changes_between_members_as_percent_of_their_mean_size": 10.4}, "ωB97M-V against r²SCAN+rVV10": {"on_each_member's_sign": {"agree": 2, "disagree": 0}, "on_each_pair's_order": {"agree": 1, "disagree": 0}, "mean_difference": -0.055, "mean_absolute_difference_as_percent_of_the_mean_size": 2.1, "mean_absolute_difference_in_changes_between_members_as_percent_of_their_mean_size": 1.3}, "RPBE against r²SCAN+rVV10": {"on_each_member's_sign": {"agree": 2, "disagree": 0}, "on_each_pair's_order": {"agree": 1, "disagree": 0}, "mean_difference": -1.73, "mean_absolute_difference_as_percent_of_the_mean_size": 65.1, "mean_absolute_difference_in_changes_between_members_as_percent_of_their_mean_size": 27.3}}}]}